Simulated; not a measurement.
{"formula": "Y3Ru4Al12", "space_group": "P6_3/mmc", "property": "magnetic moments under pressure", "method": {"name": "r²SCAN, from cells of slightly less and more volume with the shape and atoms relaxed, at 0 K", "program": "dft", "known_error": "In our tests of r²SCAN on three strongly magnetic metals, the net moment's fall with pressure was within 12% of the measured one in two of them, but three times too small in YFe₂, and in 29 crystals whose d ln m/d ln V was 1 or more, another meta-GGA found no magnetic order in half, and typically differed by a factor of two in the rest."}, "caution": "The crystal's structure or ground state is in some doubt; see the notes after the results.", "structure": {"cell": {"a": 8.773, "c": 9.513}, "sites": [["Y", "6h", 0.1933, 0.3866, 0.25], ["Ru", "2a", 0, 0, 0], ["Ru", "6g", 0.5, 0, 0], ["Al", "2b", 0, 0, 0.25], ["Al", "4f", "1/3", "2/3", 0.0082], ["Al", "6h", 0.5611, 0.1222, 0.25], ["Al", "12k", 0.1624, 0.3248, 0.5766]], "relaxed_in": "r²SCAN", "starting_structure": "a calculated one from the Materials Cloud three-dimensional crystals database, as copied in the data set Massive Atomic Diversity"}, "values": {"log_moment_slope_with_log_volume": null, "hydrostatic_bulk_modulus_GPa": 130}, "ground_state": {"method": "r²SCAN", "program": "dft", "energy_above_hull_meV_per_atom": 0, "magnetic_order": "ferromagnetic", "kind_of_order_is_decided_in_this_method": false}, "notes_on_the_results": {"notes": ["With 2% less and more volume (steps of 0.02 in ln V), and the shape and atoms relaxed, in the same magnetic order, the pressure changes by +2.72 and −2.50 GPa, which is a bulk modulus of 130 GPa. Each 1% of volume changes a by 0.32% and c by 0.36%.", "The moments are too weak for a slope, at 0.047 μB per atom. From the squeezed cell to the stretched one, the integral of the spin density's size is 0.046, 0.047 and 0.048 μB per atom.", "The remaining notes are on the crystal's structure and ground state.", "The magnetic order is undecided, since a rougher run with opposed spins, which are slight within the atomic spheres, ended near or below parallel spins and wasn't followed up. DFT often gives a metal weak moments that the real one lacks, so this one's may not be real."]}, "run_times": {"this_property": ["r²SCAN relaxation in a fixed cell, 5 runs (38 atoms, 6×6×6 k-mesh, spin-polarised): from 65 s (2 steps) to 4.3 min (4 steps) on 16 vCPUs, summing to 10 min."]}}